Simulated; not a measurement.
{"property": "capture of carriers at a defect's level", "host": "zinc-blende ZnS", "formula": "ZnS", "space_group": "F-43m", "defect": "N on a site of S", "symbol": "N_S", "level": "(+2/+1)", "series": ["Capture at the levels of N_S in zinc-blende ZnS", "Capture at the (+2/+1) level of N_S in zinc-blende ZnS, alone and with a neighbouring defect", "Capture at the (+2/+1) level of defects on a site of S in zinc-blende ZnS", "Capture at the (+2/+1) level of N on an anion's site, in several hosts"], "method": "Every value is calculated by DFT, and not measured, in our plane-wave PAW DFT code. Each is under its method's name: the screened hybrid HSE06; DD-r²SCAN, which is r²SCAN with a share of 1/ε∞ = 0.184 of unscreened exact exchange; the middle-range hybrid HISS; or plain r²SCAN, whose gap is too narrow. The cell has 216 sites, on r²SCAN's lattice, with one mean-value k-point and smooth cutoffs centred on 480 eV (HSE06 and HISS) and 510 eV (DD-r²SCAN and r²SCAN). Each charge's start came from a search of many sites, shapes and spins in r²SCAN and HSE06. HSE06 relaxed those starts. To find two states that a downhill path joins, one charge's structure is then given the other charge and relaxed. Each method relaxed both states at those spins, and followed each along the line through the minima, with closed shells kept unpolarised. Lower electronic states were searched for at both minima's structures, and not at the other points. The points take a looser SCF tolerance than the default, which moved a test's energy by under 0.2 meV. Where the carrier leaves its orbital on the defect, the difference of the two curves is extended as a straight line. Levels have Kumagai and Oba's correction (Phys. Rev. B 89, 195205), and count from that method's own band edges. The ions beyond the cell are added, as a second vibration that a point charge displaces, to the relaxation energies, Huang–Rhys factors, light, barriers and cross-sections. Cross-sections follow Alkauskas, Yan and Van de Walle (Phys. Rev. B 90, 075202), on each method's anharmonic curves. All take HSE06's electron–phonon coupling with the bands within 26 meV of the edge, uncorrected for the cell's charge, and a point charge's Sommerfeld factor at HSE06's harmonic mean mass. That analysis is by our own code. There is no spin–orbit coupling, dispersion term, vibrational entropy or narrowing of the gap by vibrations.", "lab_check": {"result": "This kind missed most of the marks that were set before it was compared with measurements. Only its levels passed. The figures are HSE06's, mostly for Si, Ge and GaN, and no gate oxide or silicon nitride was checked.", "levels": "Passed in HSE06 and DD-r²SCAN, and missed in the other two. 55 of 57 were found, and missed by 0.13 eV on average (10% of the gap), and by up to 0.67. DD-r²SCAN's missed by 0.13, HISS's by 0.18 and r²SCAN's by 0.28. Differences within a host missed by 0.14 eV, which is 90% of their mean size, though those over 0.2 eV had the right sign in 93% of pairs. The only three in oxides (Ga₂O₃ and ZnO) were all about 0.4 eV too shallow (34 to 71% of their depth). HSE06's gaps of GaN and AlN are 8% too narrow, and the other hybrids' 5 to 16% too wide. Oxides' gaps may be further off.", "relaxation_energies": "Missed. 20 were too large by 0.17 eV on average (53% of the measured mean), as an offset and not a factor, and the other hybrids' were larger still. In GaN about 0.07 eV of that comes from how the measured ones are defined. Changes within a host were good to 28%, and those over 0.1 eV had the right sign in 96% of pairs. Ten phonon energies were 37% too low, largely as they leave out the ions beyond the cell.", "light": "Missed. All 16 energies were too low, by 0.45 eV on average (17%; DD-r²SCAN's missed by 12% and HISS's by 11%) and by up to 1.3 in ZnO, though changes over 0.2 eV within a host all had the right sign. Ten widths in GaN were within 11% on average, but their order was unreliable.", "cross_sections": "Missed badly. 30 of 44 got a value. The 16 that release under three times their relaxation energy were off by a median factor of 10, and by up to 10⁵. The other 14 were off by a median factor of about 6,000, and by up to 10¹⁰ or more, nearly all too low, as were all 7 at attractive centres.", "barriers": "Missed. The cross-sections' own had a value for only 11, which missed by 0.02 eV on average, or as much as their size. Of the 16 classical barriers on the curves, 8 were under 0.1 eV, and the rest were 0.12 to 2.3 eV. So a high barrier or a small cross-section here doesn't show that the real capture is slow."}, "known_error": "A random sample, of 69 levels of 25 defects, was repeated in HSE06 in a cell about twice as large, at one k-point. In gaps over 2 eV the levels moved by 0.3% of the gap on average, the relaxation energies by 1.5% of their mean and the barriers by 5% of theirs. In narrower gaps those were 1.3%, 7% and 27%, the last mostly in a few cases. Cross-sections typically moved under twofold, but at worst by over 10⁵ (in Ge). By the later, fuller set of those repeats, about one in nine distances between the minima, and one in seven Huang–Rhys factors, moved by 10% or more. Searching 26 crossings in all coordinates changed their barriers by about 20% of their mean, and lowered 5 by over 0.1 eV. In a small cell, VASP's HSE06 repeated 172 sums of the two relaxation energies to 0.3% of their mean in the wider gaps, and to 0.5% in the narrower. In one more it ended in another electronic state, and was 55% higher. A barrier that rests on an extended curve is rough. Searching 47 defects again, with three times the random moves, found a state that was over 0.1 eV lower at 5 of their 154 stable charges (3%), all in oxides.", "definitions": "Q is the mass-weighted distance along the straight line from the higher charge's minimum (x = 0) to the lower's (x = 1). A charge's relaxation energy is its energy at the other's structure above its own minimum. Its phonon energy is from the cell's curvature along Q about that minimum, and its Huang–Rhys factor counts the phonons in its relaxation. A barrier on the curves is the least classical energy at which the two states meet, with the carrier at its band's edge. Tunnelling or a crossing off the line can make a real activation energy far lower, and a repulsive centre's field adds to it. Marcus's is (released − λ)²/4λ, for the mean relaxation energy λ, where the two are within twofold. A capture is inverted if it releases more than the final charge's relaxation energy. Light's energies are vertical ones, between the level and that band's edge. They're given where they lie in the gap and both charges keep the carrier on the defect, and don't show that it glows. A width is at half height, for a Gaussian. It takes one vibration along the line for all those in the cell, and so is narrower than they would give wherever soft and stiff ones both take part. A cross-section is for direct capture by many phonons alone, into one final structure, and is the coefficient over √(3kT/m), with the density-of-states mass. It leaves out capture through excited or hydrogen-like states, other vibrations, Auger capture and light, so a real one can be far larger. The carrier is taken to be in its band, though many oxides trap holes by themselves. A host's atom between the sites, with an empty site beside it, has sometimes just swung aside by about 1 Å, with its bonds whole. A small v is a vacancy.", "notes_with_values_in_HSE06_unless_they_name_another_method": ["Some of these results are doubtful; see the notes after them."], "band_gap_eV": {"HSE06": 3.38, "DD-r²SCAN": 3.94, "HISS": 3.92, "r²SCAN": 2.71}, "level_above_valence_band_eV": {"HSE06": 0.07, "DD-r²SCAN": 0.34, "HISS": 0.42, "r²SCAN": -0.35}, "distance_between_the_minima_u½Å": {"HSE06": 6.41, "DD-r²SCAN": 6.51, "HISS": 6.62, "r²SCAN": 6.34}, "longest_move_of_an_atom_Å": {"HSE06": 0.59, "DD-r²SCAN": 0.6, "HISS": 0.59, "r²SCAN": 0.59}, "part_of_each_relaxation_energy_from_ions_beyond_the_cell_eV": 0.08, "states": [{"charge": 2, "net_spin_μB": 1, "structure_in_HSE06": "One S lies between the sites, with 1 N at 1.68 Å and 3 Zn at 2.33 to 2.56 Å. One N lies between the sites, with 1 S at 1.68 Å and 2 Zn at 2.07 Å. A 4-fold site of S is empty, 2.62 Å from the S and 1.17 Å from the N. A 4-fold site of S is empty, 1.30 Å from the S and 2.97 Å from the N. The two empty sites are 3.81 Å apart. Those two atoms are 1.68 Å apart.", "relaxation_is_a_rough_one_from_an_extended_curve_in": "HSE06, DD-r²SCAN and r²SCAN", "relaxation_energy_eV": {"HSE06": 0.71, "DD-r²SCAN": 0.79, "HISS": 0.91, "r²SCAN": 0.57}, "phonon_energy_meV": {"HSE06": 14, "DD-r²SCAN": 14, "HISS": 15, "r²SCAN": 13}, "Huang_Rhys_factor": {"HSE06": 47.0, "DD-r²SCAN": 52.0, "HISS": 57.0, "r²SCAN": 39.0}}, {"charge": 1, "net_spin_μB": 0, "structure_in_HSE06": "One S lies between the sites, with 1 N at 1.81 Å and 3 Zn at 2.38 Å. One N lies between the sites, with 1 S at 1.81 Å and 3 Zn at 2.00 to 2.04 Å. A 4-fold site of S is empty, 2.89 Å from the S and 1.12 Å from the N. A 4-fold site of S is empty, 1.03 Å from the S and 2.78 Å from the N. The two empty sites are 3.81 Å apart. Those two atoms are 1.81 Å apart.", "relaxation_energy_eV": {"HSE06": 1.03, "DD-r²SCAN": 1.05, "HISS": 1.08, "r²SCAN": 0.95}, "phonon_energy_meV": {"HSE06": 24, "DD-r²SCAN": 25, "HISS": 25, "r²SCAN": 24}, "Huang_Rhys_factor": {"HSE06": 41.0, "DD-r²SCAN": 41.0, "HISS": 41.0, "r²SCAN": 38.0}}], "electron_capture": {"reaction": "N_S(+2) + e⁻ → N_S(+1)", "centre": "attractive", "energy_released_eV": {"HSE06": 3.3, "DD-r²SCAN": 3.59, "HISS": 3.5, "r²SCAN": 3.06}, "barrier_rests_on_an_extended_curve_in": "HSE06, DD-r²SCAN and r²SCAN", "barrier_on_the_curves_eV": {"HSE06": "over 2.5", "DD-r²SCAN": "over 2.5", "HISS": "not found, as too few points count", "r²SCAN": "over 2.5"}, "Marcus's_barrier_eV": {"HSE06": 1.71, "DD-r²SCAN": 1.93, "HISS": 1.59, "r²SCAN": 1.75}, "emitted_light_eV": {"HSE06": 2.28, "DD-r²SCAN": 2.54, "HISS": 2.43, "r²SCAN": 2.11}, "its_width_at_0_K_eV": {"HSE06": 0.21, "DD-r²SCAN": 0.21, "HISS": 0.21, "r²SCAN": 0.2}, "doubts_on_the_cross_section": "In HSE06 the capture releases over three times its relaxation energy, where one vibration gives far too little, and other routes usually take over. An attractive centre often captures much faster through its hydrogen-like states.", "direct_multiphonon_cross_section_at_300_K_cm²": {"HSE06": "under 1e-24", "DD-r²SCAN": "under 1e-24", "r²SCAN": "under 1e-24"}, "in_HSE06": {"coupling_eV_per_u½Å": 0.016, "coupling_taken_at": "N_S(+2)", "Sommerfeld_factor_at_300_K": 17.0}}, "hole_capture": {"reaction": "N_S(+1) + h⁺ → N_S(+2)", "centre": "repulsive", "energy_released_eV": {"HSE06": 0.07, "DD-r²SCAN": 0.34, "HISS": 0.42, "r²SCAN": -0.35}, "barrier_rests_on_an_extended_curve_in": "r²SCAN", "Marcus's_barrier_eV": {"HSE06": 0.18, "DD-r²SCAN": 0.09, "HISS": 0.08, "r²SCAN": 0.4}, "absorbed_light_that_frees_the_carrier_eV": {"HSE06": 1.1, "DD-r²SCAN": 1.4, "HISS": 1.5, "r²SCAN": 0.6}, "direct_multiphonon_cross_section_at_300_K_cm²": {"HSE06": 2.7e-21, "DD-r²SCAN": 3.4e-19, "HISS": 2.1e-19, "r²SCAN": "under 1e-24"}, "its_range_among_the_hybrids_in_decades": 2.1, "in_HSE06": {"coupling_eV_per_u½Å": 0.0051, "coupling_taken_at": "N_S(+2)", "Sommerfeld_factor_at_300_K": 0.0049, "coefficient_at_300_K_cm³_per_s": 3.1e-14, "cross_section_cm²": {"150 K": "under 1e-24", "450 K": 9.2e-20}, "its_activation_energy_near_300_K_eV": 0.27}}, "agreement_between_methods": {"the_level_lies": {"in the gap's lower half": "HSE06, DD-r²SCAN and HISS", "outside the gap": "r²SCAN"}, "the_lower_barrier_on_the_curves_is": {"the hole's": "HSE06, DD-r²SCAN and r²SCAN"}, "the_electron's_capture_is": {"inverted": "HSE06, DD-r²SCAN, HISS and r²SCAN"}, "the_hole's_capture_is": {"not inverted": "HSE06, DD-r²SCAN, HISS and r²SCAN"}, "range_of_λ_among_the_hybrids_as_percent_of_its_mean": 14}, "atoms_in_HSE06": {"orbital_that_takes_the_carrier": "By Löwdin's projections at x = 0.4 and one k-point, which can make like atoms differ, it has 57% on N1 (mostly p), 20% on S1 (mostly p) and 5% on Zn3 (mostly p), and 1% on the half of the atoms that is furthest from the defect.", "bonds_and_near_distances_that_change_most_Å_from_+2_to_+1": ["Zn3–N1 2.794 → 1.995", "S1–Zn5 2.561 → 2.383", "Zn4–S1 2.558 → 2.383", "S1–N1 1.677 → 1.806", "S5–Zn1 2.346 → 2.430", "Zn2–S4 2.346 → 2.430"], "columns": "atom | place at x = 0, in Å from the defect's middle | move to x = 1, in Å | moments at x = 0 and 1, in μB | Bader charges likewise", "nearest_atoms": ["S1 | 0.14 -0.53 -0.53 | -0.02 -0.20 -0.20 | 0.17 0.00 | -0.02 -0.35", "N1 | 0.43 0.64 0.64 | -0.34 -0.09 -0.09 | 0.62 0.00 | -1.11 -1.26", "Zn1 | 1.11 2.45 -0.09 | -0.12 -0.19 0.01 | 0.02 0.00 | 1.04 1.04", "Zn2 | 1.11 -0.09 2.46 | -0.12 0.01 -0.19 | 0.02 0.00 | 1.04 1.04", "Zn3 | -2.13 -0.16 -0.16 | 0.28 0.37 0.37 | 0.05 0.00 | 0.96 1.01", "Zn4 | 1.22 0.16 -2.74 | -0.01 -0.09 0.06 | 0.01 0.00 | 0.96 0.96", "Zn5 | 1.22 -2.75 0.17 | -0.01 0.06 -0.09 | 0.01 0.00 | 0.96 0.96", "Zn6 | -1.96 2.96 2.96 | 0.00 -0.01 -0.01 | 0.00 0.00 | 0.95 0.95", "Zn7 | -1.97 -3.08 -3.08 | 0.04 0.07 0.07 | 0.00 0.00 | 0.94 0.96", "S2 | 2.66 -1.43 1.36 | -0.01 0.00 0.00 | 0.03 0.00 | -0.96 -0.97", "S3 | 2.66 1.36 -1.44 | -0.01 -0.01 0.00 | 0.03 0.00 | -0.96 -0.97", "S4 | 2.35 1.28 3.91 | -0.06 -0.04 -0.06 | 0.00 0.00 | -0.97 -0.98", "S5 | 2.35 3.91 1.28 | -0.06 -0.06 -0.04 | 0.00 0.00 | -0.97 -0.98"]}, "curves_in_HSE06": {"columns": "x | Q in u½Å | the cell's energy in eV above its own minimum, of N_S(+2) | of N_S(+1). Brackets mark a point that the curve leaves out, as one charge's electrons are changing their state there or before it, and a dash one that wasn't obtained.", "points": ["-1.59 | -10.17 | 2.555 | (4.661)", "-1.14 | -7.32 | 1.379 | 3.182", "-0.76 | -4.84 | 0.606 | 2.148", "-0.41 | -2.66 | 0.177 | 1.489", "0.00 | 0.00 | 0.000 | 0.943", "0.20 | 1.28 | 0.034 | 0.722", "0.40 | 2.56 | 0.124 | 0.501", "0.60 | 3.85 | 0.249 | 0.280", "0.80 | 5.13 | 0.397 | 0.088", "1.00 | 6.41 | (0.510) | 0.000", "1.27 | 8.13 | (0.800) | 0.277", "1.38 | 8.85 | (1.155) | 0.633", "1.53 | 9.80 | (1.967) | 1.448", "1.66 | 10.67 | (3.169) | 2.652"]}, "host_crystal": {"primitive_cell_Å": ["2.6951 -2.6951 0.0000", "-2.6951 0.0000 -2.6951", "2.6951 2.6951 0.0000"], "supercell_matrix": [[-3, 0, 3], [-3, 0, -3], [-3, -6, -3]], "nearest_image_Å": 16.2, "means_over_directions_in_r²SCAN": {"optical_permittivity": 5.43, "static_permittivity": 8.53, "mean_longitudinal_optical_phonon_meV": 42}, "masses_of_one_band_and_valley_in_HSE06": {"electron": {"density_of_states": 0.2, "harmonic_mean": 0.2}, "hole": {"density_of_states": 1.0, "harmonic_mean": 0.39}}}, "notes_on_the_results": {"notes_with_values_in_HSE06_unless_they_name_another_method": ["In N_S(+2), N has left its site.", "In N_S(+1), N has left its site.", "In HISS the curves leave out one or more points at or between the minima, from where the energy or slope breaks from their trend, so barriers beyond that are less sure.", "In r²SCAN the level lies outside the gap, so one of the two charges would give up its carrier to a band."]}, "run_times": ["HSE06 relaxation and search for lower electronic states in our DFT code, 3 runs (216 atoms): 39 to 44 s each on one H100.", "HSE06 in our DFT code: both charges' relaxations, the points of both curves, and the searches for lower electronic states (216 atoms): 455 s on one H100.", "HSE06 relaxation of the perfect supercell, and band edges in the primitive cell, in our DFT code (216 atoms): 15 s on one H100.", "HSE06 electron–phonon couplings with the band edges in our DFT code (216 atoms): 286 s on one H100.", "DD-r²SCAN in our DFT code: both charges' relaxations, the points of both curves, and the searches for lower electronic states (216 atoms): 567 s on one H100.", "DD-r²SCAN relaxation of the perfect supercell, and band edges in the primitive cell, in our DFT code (216 atoms): 18 s on one H100.", "HISS in our DFT code: both charges' relaxations, the points of both curves, and the searches for lower electronic states (216 atoms): 498 s on one H100.", "HISS relaxation of the perfect supercell, and band edges in the primitive cell, in our DFT code (216 atoms): 25 s on one H100.", "r²SCAN in our DFT code: both charges' relaxations, the points of both curves, and the searches for lower electronic states (216 atoms): 2,773 s on 32 vCPUs (AMD EPYC 9755).", "r²SCAN relaxation of the perfect supercell, and band edges in the primitive cell, in our DFT code (216 atoms): 54 s on 32 vCPUs (AMD EPYC 9755)."]}